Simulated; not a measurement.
{"material": "bilayer PtTeSe", "family": "van der Waals bilayers", "design": {"layer": "PtTeSe"}, "joint": "bilayer PtTeSe", "method": "Two layers in vacuum, at 0 K, with their atoms and lattice relaxed in r²SCAN+rVV10 (PAW, 500 eV, and 700 eV for the lattice). They are also pressed up to 1.2 Å closer and relaxed again, and the lower minimum is kept. Stiffnesses are those between the layers' centres of mass, with each plane of atoms free to move as a whole, and that for shear is the mean of two directions. The parted layers keep the joint's lattice. Where a crystal has two unlike gaps that alternate, only one is calculated. Band gaps are found on a k-mesh, where any spin–orbit shift is r²SCAN's, and any shift to HSE06 is interpolated from a mesh that may be coarser. Energies and forces have no spin–orbit coupling or dipole correction. No other stacking, magnetic order or charge-density wave is sought.", "check_against_measurements": {"summary": "Against the shear modes of few-layer graphene, hBN and 18 stacks of chalcogenides, measured by Raman scattering or pump and probe, the mean shear stiffness was 38% off in a change between two of them, and it met the check's bar only without Bi₂Te₃ (Zhao et al., 2014), which had been set aside beforehand. It was too low in every case, and by 26 to 62% in the tellurides, among them MnBi₂Te₄ (Bartram et al., 2022), the only magnet or ternary, and one crystal's softer direction was threefold off (Froehlicher et al., 2017). Against breathing modes the normal stiffness was too low in 17 of 20 crystals, and most of its error is from Bi₂Te₃ and MnBi₂Te₄, whose measurements others contradict. The gap was 0.15 Å wider on average than 26 bulk crystals' (Crystallography Open Database), or 0.08 Å without the four whose outermost atoms are pnictogens. The work of separation missed its bar, and at 0.19 J/m² off in a change did no better than predicting none.", "properties": {"shear stiffness": {"bar": "met", "least_change_taken_as_resolved": "40%"}, "normal stiffness": {"bar": "missed, with an error in a change of 76% on all 20 crystals, against a bar of 28%, and 104% for predicting no change", "least_change_taken_as_resolved": "80%"}, "gap between the layers": {"bar": "missed, with an error in a change of 0.33 Å, against a bar of 0.15, and 0.64 for predicting no change", "least_change_taken_as_resolved": "0.35 Å"}}, "failed": {"work of separation": "an error in a change of 0.19 J/m², against a bar of 0.10 and 0.19 for predicting no change"}}, "start": "The layers began as they lie in a library's structure of the crystal, which a learned potential had relaxed. The library doesn't list that structure as measured. Their gap began at 2.68 Å. Once relaxed, they were pressed 1.2 Å closer and relaxed again, which led to the same energy, within 0.002 J/m².", "spins": "The calculation has no spin polarisation.", "k_mesh": [16, 16], "values": {"normal_stiffness_GPa_per_nm": 65.6, "breathing_mode_per_cm": 26.7, "breathing_mode_share_of_rigid_motion": 1.0, "shear_stiffness_GPa_per_nm": 62.5, "shear_modes_per_cm": [26.1, 26.1], "gap_between_outermost_nuclei_angstrom": 2.543, "nearest_atoms": "Te–Se", "nearest_distance_angstrom": 3.38, "work_of_separation_J_per_m2": 0.384, "rigid_pull_angstrom_and_J_per_m2": [[-0.3565, 0.0867], [-0.1765, 0.0157], [0.0035, 0.0], [0.1835, 0.0083], [0.3635, 0.0226], [0.5435, 0.0393], [0.7235, 0.0598], [0.9035, 0.0838], [1.0835, 0.1093]], "one_layer_as_it_lies_in_the_joint": {"method": "HSE06 plus r²SCAN's spin–orbit shift", "band_gap_eV": 1.31}, "bilayer": {"method": "HSE06 plus r²SCAN's spin–orbit shift", "band_gap_eV": 0}}, "structure_before_relaxing": {"lattice_angstrom": [[3.9077, 0.0, 0.0], [-1.9538, 3.3841, 0.0], [0.0, 0.0, 22.68]], "symbols": ["Te", "Pt", "Se", "Te", "Pt", "Se"], "positions_angstrom": [[0.0, 0.0, 9.998], [0.0, 2.256, 8.609], [1.954, 1.128, 7.339], [0.0, 0.0, 15.341], [0.0, 2.256, 13.951], [1.954, 1.128, 12.682]], "layer": [0, 0, 0, 1, 1, 1]}, "structure": {"lattice_angstrom": [[3.8625, 0.0, 0.0], [-1.9312, 3.345, 0.0], [0.0, 0.0, 22.68]], "symbols": ["Te", "Pt", "Se", "Te", "Pt", "Se"], "positions_angstrom": [[0.0, 0.0, 10.057], [0.0, 2.23, 8.677], [1.931, 1.115, 7.374], [0.0, 0.0, 15.303], [0.0, 2.23, 13.867], [1.931, 1.115, 12.6]], "layer": [0, 0, 0, 1, 1, 1]}, "run_times": ["r²SCAN+rVV10 relaxation of the lattice in the DFT code, 2 runs (6 atoms): 147 to 211 s each on 4 vCPUs (Intel Xeon).", "r²SCAN+rVV10 relaxation, 3 runs (3 to 6 atoms): 14 to 58 s each on 4 vCPUs (Intel Xeon).", "r²SCAN+rVV10 single points, 6 runs (6 atoms): 64 to 454 s each on 4 vCPUs (Intel Xeon).", "r²SCAN+rVV10 band edges, 4 runs (3 to 6 atoms): 5 to 13 s each on 16 vCPUs (AMD EPYC).", "r²SCAN spin–orbit band edges, 2 runs (3 to 6 atoms): 17 to 34 s each on 16 vCPUs (AMD EPYC, Intel Xeon).", "HSE06 band edges, 2 runs (3 to 6 atoms): 20 to 27 s each on 16 vCPUs (AMD EPYC, Intel Xeon)."]}